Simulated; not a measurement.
{"formula": "Tl3Nd2SmSe6", "space_group": "C2/m", "property": "refractive index and optical absorption", "method": {"name": "r²SCAN+rVV10 by independent particles, moved to HSE06's gap, without excitons, local fields, phonons or spin–orbit coupling", "program": "our DFT code", "known_error": "We have no test with 4f electrons held in the core, and in our tests on 54 other crystals with direct gaps over 1.2 eV, it missed the refractive index measured below the gap by 3% on average."}, "notes": ["If p, d or f levels of Tl form a band edge, spin–orbit coupling mixes them, which can brighten a weak or forbidden transition, though not one that parity forbids, and can shrink the spread between polarisations. The 4f electrons of Nd and Sm are held in the core, so every transition from or to them is missing, and the real crystal can absorb light below these onsets.", "The onsets share the error of HSE06's gap. In our tests on six semiconductors with 4f electrons in the core, HSE06's gap was narrower than the measured one, mostly an edge of absorption, by 0.35 eV on average and by up to 0.6.", "Coordinates of k are in the reciprocal axes of the conventional cell.", "The remaining notes are on the crystal's structure and ground state.", "Nd and Sm are calculated as trivalent, with their 4f electrons held in the core, so those moments and levels are left out. Their PAW files are pslibrary's, regenerated with an added f projector that was set by agreement with VASP.", "Sm's empty 4f level may really lie below the conduction band, and narrow the gap.", "The gap in r²SCAN+rVV10 is typically 20 to 30% too narrow, by our tests.", "The ground state's values with spin–orbit coupling are our DFT code's without it, plus the changes that VASP finds in r²SCAN, since our DFT code can't add it with our PAW files that hold 4f electrons in the core."], "caution": "Some of these results are doubtful; see the notes after them.", "structure": {"cell": {"a": 7.374, "b": 12.772, "c": 8.054, "beta": 107.77}, "sites": [["Tl", "2a", 0, 0, 0], ["Tl", "4g", 0, 0.3326, 0], ["Nd", "4h", 0, 0.1666, 0.5], ["Sm", "2d", 0, 0.5, 0.5], ["Se", "4i", 0.2412, 0, 0.7132], ["Se", "8j", 0.2357, 0.3351, 0.7123]], "relaxed_in": "r²SCAN+rVV10", "starting_structure": "a calculated one from the Alexandria database"}, "values": {"refractive_index_at_long_wavelengths": 2.74, "electronic_permittivity": 7.5, "refractive_index_at_589_nm": 3.01, "refractive_index_at_589_nm_by_polarisation": {"along b": 2.99, "along a": 2.99, "perpendicular to the ab plane": 3.05}, "birefringence_at_long_wavelengths": 0.044, "birefringence_at_589_nm": 0.057, "abbe_number": null, "onset_of_direct_absorption_at_1_per_μm_eV": 2.64, "onset_above_band_gap_eV": 0.99, "onset_of_direct_absorption_at_10_per_μm_eV": 3.41, "direct_absorption_at_589_nm_per_μm": 0, "efficiency_of_an_ideal_solar_cell_0.5_μm_thick_by_direct_absorption_percent": 5.6}, "ground_state": {"method": "r²SCAN+rVV10", "program": "our DFT code", "energy_above_hull_meV_per_atom": 0, "magnetic_order_without_4f_moments": "none"}, "notes_on_the_results": {"notes": ["Every transition is moved up by 0.31 eV, which makes the least direct gap 2.37 eV, as in HSE06. The band gap in HSE06 is 1.65 eV, and without phonons nothing is absorbed between the two.", "The transition across r²SCAN+rVV10's least direct gap, at a point near k = (0, 0.11, 0.5), is weak: its Kane energy 2|p|²/m is 0.02 eV, as a mean over polarisations. The first transition at that point whose mean Kane energy is 1 eV or more lies 1.14 eV higher.", "Some polarisation reaches 1 per μm at 2.60 eV, and at 2.73 eV all of them do, a spread of 0.12 eV. The first polarisation lies perpendicular to the ab plane and the last along a, 89° apart.", "Up to 9 eV, the mean ε₂, smoothed by 0.1 eV, has peaks of 13 at 3.8 eV, 15 at 5.0 eV and 3.3 at 8.2 eV.", "The mean index rises by 0.2868 from 656 to 486 nm, for an Abbe number of 7.0, which doesn't count, since the crystal absorbs at or near those wavelengths.", "Sunlight (AM1.5G) offers 24.1 mA/cm² above the band gap of 1.65 eV, of which a film 500 nm thick on a mirror, with no reflection at its front, absorbs 4.7 by direct transitions. With only the radiative loss of a perfect absorber with that gap, a film's efficiency would be 5.6%. With so indirect a gap a real film also absorbs with a phonon's help, as silicon does, and could be far more efficient.", "Spin–orbit coupling, which is left out, narrows the least direct gap by an estimated 0.18 eV, and may move the onsets by as much."]}, "run_times": {"this_property": ["Our DFT code, HSE06 single point with band energies (12 atoms, 45 k-points, bands at 7 k-points): 7.0 min on 16 vCPUs (Intel Xeon).", "Our DFT code, r²SCAN+rVV10 single point with independent-particle optics (12 atoms, 48 k-points, 163 bands, k·p interpolation between the k-points): 4.2 min on 4 vCPUs (Intel Xeon).", "Our DFT code, r²SCAN+rVV10 single point with independent-particle optics (12 atoms, 48 k-points, 1 k-point for the optics, 38 empty bands): 83 s on 4 vCPUs (Intel Xeon).", "Together these used 2.2 vCPU-hours."]}}